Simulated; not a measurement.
{"formula": "Cu3(P2O7)2", "space_group": "P2_1/c", "property": "Bader charges", "method": {"name": "r²SCAN, with Bader's analysis of the density", "program": "our DFT code", "known_error": "In our tests on over 100 crystals, our DFT code's and VASP's mean charges of an element differed by 0.01 e in the median, and by about 0.3 e at most, in perchlorates, where our DFT code's match a calculation with all the electrons."}, "notes": ["Sites are numbered by element in the order of the structure's list, and are given only where an element's atoms differ by 0.05 e or more.", "A Bader charge is not an oxidation state: in a salt it's usually smaller, and in an alloy it also counts how the atoms share the space.", "Our own script averages the atoms' charges, and gives any maximum of the density on a bond between two like atoms of a non-metal or metalloid to those atoms.", "Electrons between the atoms, as in an electride, count as an atom's unless the density has a maximum there.", "The remaining notes are on the crystal's structure and ground state.", "Without a U, r²SCAN can turn an insulating oxide or halide with moments into a metal.", "r²SCAN can give a metal moments that are too large, or that the real one lacks, and can choose the wrong order."], "caution": "The crystal's structure or ground state is in some doubt; see the notes after the results.", "structure": {"cell": {"a": 6.975, "b": 8.492, "c": 9.28, "beta": 110.31}, "sites": [["Cu", "2a", 0, 0, 0], ["Cu", "4e", 0.1937, 0.1324, 0.5138], ["P", "4e", 0.08, 0.728, 0.7987], ["P", "4e", 0.3921, 0, 0.2923], ["O", "4e", 0.0045, 0.1109, 0.6139], ["O", "4e", 0.0225, 0.2173, 0.8794], ["O", "4e", 0.0923, 0.6059, 0.3534], ["O", "4e", 0.2856, 0.0433, 0.1258], ["O", "4e", 0.3053, 0.6654, 0.8268], ["O", "4e", 0.3623, 0.1257, 0.4012], ["O", "4e", 0.3806, 0.0269, 0.6774]], "relaxed_in": "r²SCAN", "starting_structure": "a calculated one from the Materials Project"}, "values": {"mean_charges_e": {"Cu": 1.44, "P": 3.87, "O": -1.41}, "charges_of_unlike_sites_e": {"Cu1": 1.49, "Cu2": 1.41, "O1": -1.4, "O2": -1.36, "O3": -1.44, "O4": -1.42, "O5": -1.59, "O6": -1.37, "O7": -1.33}, "mean_basin_volumes_Å3": {"Cu": 9.1, "P": 2.8, "O": 14.9}}, "ground_state": {"method": "r²SCAN", "program": "our DFT code", "energy_above_hull_meV_per_atom": 57, "magnetic_order": "ferromagnetic"}, "notes_on_the_results": {"notes": ["The basins leave out 4% of the cell, where the density is under 0.001 electrons per bohr³.", "The remaining notes are on the crystal's structure and ground state.", "Learned potentials relaxed some other structures of this formula and put them higher, and DFT didn't calculate them, so one may still be lower."]}, "run_times": {"this_property": ["Our DFT code, r²SCAN single point with Bader charges (42 atoms, 180 k-points, spin-polarised): 3.6 min on 16 vCPUs (AMD EPYC)."]}}